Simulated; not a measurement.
{"formula": "CaScAuSn", "space_group": "F-43m", "property": "Mössbauer parameters", "of": {"nucleus": "197Au"}, "method": {"name": "r²SCAN", "program": "dft", "known_error": "In our tests on ten salts, and no alloy, its splittings missed the measured ones by 0.4 mm/s on average, and by as much where they were small."}, "notes": ["The parameters are for atoms at rest. They are calculated with harder PAW data than usual. Velocities are for the γ ray of 77.3 keV.", "The line was fitted to shifts from −1.47 to +2.45 mm/s, so one outside that range may be further off.", "The values leave out spin–orbit coupling."], "values": {"sites": {"Au": {"isomer_shift_mm_per_s": null, "quadrupole_splitting_mm_per_s": 0}}}, "structure": {"cell": {"a": 7.186}, "sites": [["Ca", "4a", 0, 0, 0], ["Sc", "4b", 0.5, 0.5, 0.5], ["Au", "4c", 0.25, 0.25, 0.25], ["Sn", "4d", 0.75, 0.75, 0.75]], "relaxed_in": "r²SCAN", "starting_structure": "a calculated one from the Alexandria database"}, "ground_state": {"method": "r²SCAN", "program": "dft", "energy_above_hull_meV_per_atom": 120, "magnetic_order": "none"}, "notes_on_the_results": {"notes": ["At Au the isomer shift comes out as +5.17 mm/s.", "By Löwdin's projections, Au's d orbitals hold 9.69 electrons. These counts move charge from anions to cations, so they compare only between sites with like neighbours, and to about 0.03 electron.", "The isomer shift is against a source in Pt, from the density at the nucleus by a straight line that is fitted to the measured shifts of 12 sites. It misses those by nearly a fifth of their range, so the shift isn't given as a value."]}, "run_times": {"this_property": ["r²SCAN single point with electric field gradients, 2 runs (4 atoms, 800 eV cutoff): 26 s (16×16×16 k-mesh) and 52 s (22×22×22 k-mesh) on 4 vCPUs (AMD EPYC).", "r²SCAN single point (4 atoms, 13×13×13 k-mesh): 8 s on 4 vCPUs (AMD EPYC).", "Together these used 5.7 vCPU-minutes."]}}